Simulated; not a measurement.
{"title": "On bare wurtzite ZnO(10-10), MoF₆ hands one F to one Zn atom, while the rest of it bonds to an O atom", "sort": "barrier of a ligand's transfer to an oxide", "process": "A model of a step in thermal atomic layer etching. Materials and reagents are varied systematically, so this pair needn't be a known or workable etch.", "equation": "O* + MoF₆ → O–MoF₅* + F*", "notation": "A star marks what is bound to the surface. Each gas is the one written molecule, though some would condense or form dimers, as those of Al and Ga do strongly.", "surface": "bare wurtzite ZnO(10-10). The reacting atom is one of the top Zn atoms, chosen for its low coordination. It starts with 3 O as neighbours. Only paths that hand the ligand to that atom were searched.", "series": [{"series": "On oxides, MoF₆ hands one F to a metal atom, while the rest of it bonds to an O atom", "what_changes": "the surface", "here": "bare wurtzite ZnO(10-10)"}, {"series": "On bare wurtzite ZnO(10-10), a reagent hands one F to one Zn atom, while the rest of it bonds to an O atom", "what_changes": "the reagent", "here": "MoF₆"}], "method": {"slab": "The slab was cut from the bulk crystal, with 4 bilayers, of which the lowest 2 are held. Its back is bare and relaxed. For this record DFT relaxed all but the 64 held atoms of the slab's 128 (Zn₆₄O₆₄), in a periodic cell of 12.23 by 12.23 Å at 116° (1.34 nm²) that is 25 Å high.", "dft": "Plane-wave PAW DFT, with a cutoff of 570 eV (around which the plane waves fade out), the Γ point alone, Gaussian smearing of 0.02 eV and a dipole correction. Each gas is one molecule in a box, at the same cutoff. Structures were converged on r²SCAN+rVV10's own forces, to 0.03 eV/Å unless a doubt says otherwise, by our optimiser, in which a learned potential only chooses the next point. Each energy is then a single point with a search for lower electronic states, magnetic ones included. The values in HSE06-D3(BJ), rev-vdW-DF2 and RPBE are such single points on r²SCAN+rVV10's structures, and not those methods' own minima or saddles. RPBE has no dispersion term, so can put a state that dispersion binds, as it does a large adsorbed molecule, far too high.", "search": "Paths were searched with the potential PET-MAD (PET-MAD-S 1.6, learned from r²SCAN without spin), with D3(BJ) added. From 48 choices of reacting atoms it relaxed 200 poses with the bonds half made, tried to climb from 24 of them to saddles, and drove the bonds from 20 other starts, and found 20 paths, repeats included. The choices were of these sorts: Mo goes to a bridging O of the same Zn atom; Mo goes to a bridging O that isn't bonded to that Zn atom. 4 of the lowest paths were then tried in DFT. The record gives one that runs downhill from the gas if there is one, and otherwise the lowest, preferring those without side reactions. Each saddle has a negative curvature in DFT, and was followed down on both sides. A lower path, or another reaction altogether, may exist. Any barrier between the gas and the path's start wasn't searched for in DFT.", "zero_point_terms": "They are harmonic, from the vibrations of 15 atoms at and around the reacting bonds, with all the others held.", "warnings": "The optimiser's points go through the program's interface for dynamics, which can warn of a trajectory's energy whenever the search jumps to an unrelated structure. A real change of electronic state at a given structure shows against its single point, and is then listed as a doubt."}, "known_errors": ["This sort of step hasn't been checked against measurements on surfaces.", "A search with twice the effort and another seed led DFT to a highest saddle or a product over 0.1 eV lower in 8 of 28 repeated cases (by up to 1.19 eV), and to another sort of outcome in 3. On bare oxides alone, it found a lower one in 4 of 7. A finer k-mesh changed 14 cases' energies by 0.003 eV on average (0.4% of their mean size), and by at most 0.01.", "Molecules and crystals passed our check of the changes between like cases, against measured or tabulated enthalpies, which include the vibrations that these energies lack. r²SCAN+rVV10's mean errors, with their shares of the enthalpies' mean size, were 0.17 eV (5%) for 19 sublimations of halides, 0.10 eV (9%) for 13 gaseous dimers and adducts, 0.31 eV (33%) for 9 gas reactions that each exchange two to four F for Cl (half of it from InF₃ alone) and 0.33 eV (35%) for 4 reactions that form gaseous acetylacetonates. In the first two groups its values mostly lie above the enthalpies. On r²SCAN+rVV10's structures the four shares were 4, 8, 50 and 52% in HSE06-D3(BJ); 11, 10, 39 and 46% in rev-vdW-DF2; 43, 42, 41 and 53% in RPBE; 4, 5, 35 and 24% in ωB97M-V.", "Energies are electronic ones, extrapolated to no smearing, with no zero-point, thermal or entropy terms and no spin–orbit coupling. They hold for this slab and coverage, and the slab's size wasn't varied for this case.", "Products in which the halogen has also taken the site of one of the surface's O weren't sought, so the series leave out the few that turned up. "], "doubts": ["Some of these results are doubtful; see the notes after them."], "reacting_bonds": {"site_and_mechanism": "Mo goes to a bridging O that isn't bonded to that Zn atom", "bonds_to_form": ["F135–Zn115", "Mo129–O124"], "bonds_to_break": ["Mo129–F135"]}, "outcome": "One saddle was found on the path.", "values": [{"quantity": "barrier", "definition": "The energy of the saddle less that of the path's start.", "eV": {"r²SCAN+rVV10": 0.36, "HSE06-D3(BJ)": 0.34, "rev-vdW-DF2": 0.24, "RPBE": 0.06}, "agreement": "The slab's 3 methods with dispersion span 0.12 eV, or 33% of r²SCAN+rVV10's value.", "zero_point_term_to_add_eV": {"r²SCAN+rVV10": -0.02}}, {"quantity": "saddle's energy from the gas", "definition": "The energy of the saddle less that of the reactants apart. It's negative where the saddle lies below the gas's level.", "eV": {"r²SCAN+rVV10": -2.02, "HSE06-D3(BJ)": -1.87, "rev-vdW-DF2": -1.51, "RPBE": -0.59}, "agreement": "The slab's 3 methods with dispersion agree on the sign, and span 0.51 eV, or 25% of r²SCAN+rVV10's value. RPBE, without dispersion, has the same sign as r²SCAN+rVV10.", "zero_point_term_to_add_eV": {"r²SCAN+rVV10": 0.0}}, {"quantity": "reverse barrier", "definition": "The energy of the saddle less that of the path's end.", "eV": {"r²SCAN+rVV10": 0.06, "HSE06-D3(BJ)": 0.1, "rev-vdW-DF2": 0.12, "RPBE": 0.21}, "agreement": "The slab's 3 methods with dispersion span 0.06 eV.", "zero_point_term_to_add_eV": {"r²SCAN+rVV10": 0.0}}, {"quantity": "adsorption energy", "definition": "The energy of the path's start less that of the reactants apart. It's negative where the gas binds. That state is a chemically bound adduct, with Mo129–O124 formed. Only places near the reacting sites were searched.", "eV": {"r²SCAN+rVV10": -2.39, "HSE06-D3(BJ)": -2.22, "rev-vdW-DF2": -1.76, "RPBE": -0.65}, "agreement": "The slab's 3 methods with dispersion agree on the sign, and span 0.63 eV, or 26% of r²SCAN+rVV10's value. RPBE, without dispersion, has the same sign as r²SCAN+rVV10.", "zero_point_term_to_add_eV": {"r²SCAN+rVV10": 0.03}}, {"quantity": "reaction energy", "definition": "The energy of the path's end less that of the reactants apart. It's negative where the step releases energy. The product is the minimum in which this path ends, and may not be the lowest.", "eV": {"r²SCAN+rVV10": -2.08, "HSE06-D3(BJ)": -1.98, "rev-vdW-DF2": -1.63, "RPBE": -0.8}, "agreement": "The slab's 3 methods with dispersion agree on the sign, and span 0.45 eV, or 22% of r²SCAN+rVV10's value. RPBE, without dispersion, has the same sign as r²SCAN+rVV10.", "zero_point_term_to_add_eV": {"r²SCAN+rVV10": 0.0}}], "rate_constants": {"about": "log₁₀ of rates in s⁻¹ over one saddle at one site, by harmonic transition-state theory. Each takes its method's energies, and r²SCAN+rVV10's quantum vibrations of the atoms that the zero-point terms cover, with those under 50 cm⁻¹ raised to that. The spread is that of the methods with dispersion. It isn't the whole error, since tunnelling, other paths, anharmonic motion and the other atoms' entropy are left out. None is given where a barrier is too low for the theory, or from a molecule that the method binds by under 3kT. They haven't been checked against measurements, and aren't rates of growth or etching.", "tables": [{"of": "From the path's start over the saddle. The molecule can desorb instead, so this doesn't rank gases by how readily they react.", "rates": [{"celsius": 150, "log10_per_second": {"r²SCAN+rVV10": 8.9, "HSE06-D3(BJ)": 9.1, "rev-vdW-DF2": 10.3, "RPBE": null}, "spread_in_decades": 1.4}, {"celsius": 250, "log10_per_second": {"r²SCAN+rVV10": 9.7, "HSE06-D3(BJ)": 9.9, "rev-vdW-DF2": 10.8, "RPBE": null}, "spread_in_decades": 1.1}, {"celsius": 350, "log10_per_second": {"r²SCAN+rVV10": 10.3, "HSE06-D3(BJ)": 10.4, "rev-vdW-DF2": 11.2, "RPBE": null}, "spread_in_decades": 0.9}]}, {"of": "Backwards from the path's end over the saddle.", "rates": [{"celsius": 150, "log10_per_second": {"r²SCAN+rVV10": 11.3, "HSE06-D3(BJ)": 10.8, "rev-vdW-DF2": 10.6, "RPBE": 9.5}, "spread_in_decades": 0.7}, {"celsius": 250, "log10_per_second": {"r²SCAN+rVV10": 11.4, "HSE06-D3(BJ)": 11.0, "rev-vdW-DF2": 10.8, "RPBE": 10.0}, "spread_in_decades": 0.6}, {"celsius": 350, "log10_per_second": {"r²SCAN+rVV10": 11.5, "HSE06-D3(BJ)": 11.2, "rev-vdW-DF2": 11.0, "RPBE": 10.3}, "spread_in_decades": 0.5}]}]}, "notes": ["A separate search over sites and conformers found no product of this equation alone that lies more than 0.05 eV below this path's.", "The bond Mo129–O124 is already made at the path's start, so the reagent is chemically bound there, and any barrier to that bond's forming is unknown."], "states": {"about": "All of these are r²SCAN+rVV10's, unless a key names another method. An atom's number is its place in the cell, and a bonded neighbour is any atom within about 1.3 times the sum of the covalent radii, which at a saddle can be a mere contact. Energies count from the surface before the step, with any arriving gas far away. An imaginary wavenumber is from DFT's curvature along a direction that the optimiser's model gave, so its size is a lower limit. A slab's gap and edges are those of the whole thin slab at its k-points, surface states and underside included, so they aren't the material's own. Where a molecule has no bound empty level, its LUMO is a state of its box. The dipole is the whole cell's, and is positive where its positive end is on top.", "in_order": [{"state": "the surface before the step", "is": "a minimum", "bonded_neighbours_Å": {"Zn115": "O123 1.84, O107 1.91, O110 1.91", "O124": "Zn116 1.84, Zn99 1.91, Zn100 1.91"}, "bader_charges_e": {"Zn115": 1.25, "O124": -1.24}, "gap_eV": {"r²SCAN+rVV10": 1.26, "HSE06-D3(BJ)": 2.55}, "band_edges_from_the_vacuum_eV": {"r²SCAN+rVV10": {"highest_filled": -5.9, "lowest_empty": -4.64}, "HSE06-D3(BJ)": {"highest_filled": -6.71, "lowest_empty": -4.16}}, "dipole_e_Å": -0.02}, {"state": "the arriving gas", "is": "a molecule of MoF₆", "lengths_Å": {"Mo129–F135": 1.83}, "bonded_neighbours_Å": {"Mo129": "F132 1.83, F135 1.83, F134 1.83, F130 1.83, F133 1.83, F131 1.83", "F135": "Mo129 1.83"}, "bader_charges_e": {"Mo129": 3.25, "F135": -0.54}, "homo_lumo_gap_eV": {"r²SCAN+rVV10": 4.87, "HSE06-D3(BJ)": 6.23}}, {"state": "the path's start", "is": "a minimum", "energy_eV": -2.39, "lengths_Å": {"F135–Zn115": 2.65, "Mo129–O124": 1.81, "Mo129–F135": 2.06}, "bonded_neighbours_Å": {"Zn115": "O123 1.86, O107 1.91, O110 1.95", "O124": "Mo129 1.81, Zn100 2.06, Zn99 2.06", "Mo129": "O124 1.81, F131 1.83, F132 1.83, F133 1.85, F134 2.04, F130 2.05, F135 2.06", "F135": "Zn116 2.06, Mo129 2.06"}, "bader_charges_e": {"Zn115": 1.29, "O124": -1.05, "Mo129": 3.1, "F135": -0.7, "sum over the atoms from the gas": -0.62}, "gap_eV": {"r²SCAN+rVV10": 1.17, "HSE06-D3(BJ)": 2.22}, "dipole_e_Å": -0.53, "other_bonds_since_the_reactants": "Zn116–O121, Zn116–F130, Zn116–F135 and Zn119–F134 formed, and Zn116–O124 parted"}, {"state": "the saddle", "is": "a saddle", "energy_eV": -2.02, "lengths_Å": {"F135–Zn115": 2.06, "Mo129–O124": 1.79, "Mo129–F135": 3.11}, "angles_deg": {"Mo129–F135–Zn115": 112, "F135–Mo129–O124": 73}, "imaginary_wavenumber_per_cm": 43, "bonded_neighbours_Å": {"Zn115": "O123 1.89, O107 1.96, O110 2.02, F135 2.06", "O124": "Mo129 1.79, Zn99 2.09, Zn100 2.11", "Mo129": "O124 1.79, F131 1.82, F132 1.84, F133 1.85, F130 1.91, F134 1.97", "F135": "Zn116 1.94, Zn115 2.06"}, "bader_charges_e": {"Zn115": 1.34, "O124": -1.03, "Mo129": 3.08, "F135": -0.76, "sum over the atoms from the gas": -0.64}, "gap_eV": {"r²SCAN+rVV10": 0.7, "HSE06-D3(BJ)": 1.68}, "dipole_e_Å": -0.45, "other_bonds_since_the_reactants": "Zn116–O121, Zn116–F135 and Zn119–F134 formed, and Zn116–O124 parted"}, {"state": "the path's end", "is": "a minimum", "energy_eV": -2.08, "lengths_Å": {"F135–Zn115": 2.07, "Mo129–O124": 1.8, "Mo129–F135": 3.42}, "bonded_neighbours_Å": {"Zn115": "O123 1.89, O107 1.96, O110 2.03, F135 2.07", "O124": "Mo129 1.80, Zn100 2.09, Zn99 2.11", "Mo129": "O124 1.80, F131 1.82, F130 1.84, F133 1.86, F132 1.87, F134 1.96", "F135": "Zn116 1.90, Zn115 2.07"}, "bader_charges_e": {"Zn115": 1.34, "O124": -1.04, "Mo129": 3.11, "F135": -0.75, "sum over the atoms from the gas": -0.61}, "gap_eV": {"r²SCAN+rVV10": 0.6, "HSE06-D3(BJ)": 1.6}, "dipole_e_Å": -0.5, "other_bonds_since_the_reactants": "Zn116–O121, Zn116–F135 and Zn119–F134 formed, and Zn116–O124 parted"}]}, "structures": {"about": "Positions in Å of the reacting groups and the atoms that hold them, with the vacuum along +z. The minima and saddles are r²SCAN+rVV10's. The slab is periodic in its plane, so two bonded atoms may be printed a cell apart.", "the path's start": "Zn99 -1.07 8.15 14.35; Zn100 0.73 11.05 14.34; O107 -3.80 9.94 14.31; O110 -5.46 7.22 14.42; Zn115 -3.90 8.19 15.09; Zn116 -3.00 11.36 15.43; Zn119 2.08 8.20 15.31; O123 -2.38 7.16 15.26; O124 -0.66 9.91 15.35; Mo129 -0.68 9.95 17.16; F130 -1.41 11.82 16.77; F131 -1.10 8.23 17.63; F132 0.72 11.04 17.62; F133 -1.35 10.39 18.83; F134 1.03 8.85 16.91; F135 -2.70 9.83 16.79", "the saddle": "Zn99 -1.09 8.12 14.34; Zn100 0.73 11.06 14.33; O107 -3.82 9.97 14.18; O110 -5.39 7.28 14.48; Zn115 -3.90 8.36 15.30; Zn116 -3.10 11.26 15.48; Zn119 2.13 8.15 15.23; O123 -2.41 7.19 15.25; O124 -0.57 9.82 15.44; Mo129 -0.32 9.86 17.22; F130 -1.36 11.45 17.10; F131 -1.17 8.26 17.45; F132 1.16 10.93 17.38; F133 -0.69 10.09 19.02; F134 1.18 8.60 17.03; F135 -3.39 9.78 16.70", "the path's end": "Zn99 -1.07 8.15 14.36; Zn100 0.73 11.04 14.36; O107 -3.86 9.96 14.15; O110 -5.38 7.29 14.49; Zn115 -3.89 8.38 15.32; Zn116 -3.18 11.28 15.44; Zn119 2.15 8.12 15.20; O123 -2.39 7.22 15.29; O124 -0.46 9.79 15.54; Mo129 -0.09 9.75 17.30; F130 -1.10 11.27 17.58; F131 -1.32 8.47 17.70; F132 1.51 10.67 17.05; F133 0.37 9.76 19.10; F134 1.10 8.23 16.99; F135 -3.45 9.87 16.69"}, "notes_on_the_results": {"doubts": ["At the saddle none of the step's own bonds is clearly forming or breaking: each is either well beyond a bond's length or little changed by the unstable mode, in which F133 moves most. So it's either a very loose saddle or that of another motion on the way, such as a group's turning. Values that rest on it are this path's, and a better path may lie lower."]}, "run_times": ["search for a molecule's low forms with the learned potential OrbMol-v2 (7 atoms): 17 s on 8 vCPUs (Intel Xeon).", "search for the step's paths with the learned potential PET-MAD and D3(BJ) (135 atoms): 3,895 s on 16 vCPUs (AMD EPYC).", "r²SCAN+rVV10 relaxation, with the learned potential PET-MAD choosing the steps, 9 runs (128 to 135 atoms): 31 to 565 s each on 16 vCPUs (AMD EPYC, Intel Xeon).", "r²SCAN+rVV10 single point, with a search for lower electronic states, 12 runs (128 to 135 atoms): 55 to 212 s each on 16 vCPUs (AMD EPYC, Intel Xeon).", "r²SCAN+rVV10 relaxation of a molecule in the DFT code, with the learned potential PET-MAD choosing the steps (7 atoms): 23 s on 8 vCPUs (AMD EPYC).", "r²SCAN+rVV10 single point of a molecule in the DFT code, with a search for lower electronic states (7 atoms): 30 s on 8 vCPUs (AMD EPYC).", "r²SCAN+rVV10 search for saddles and their ends in the DFT code, with the learned potential PET-MAD choosing the steps (135 atoms): 1,384 s on 16 vCPUs (Intel Xeon).", "search for the lowest product with the learned potential PET-MAD and D3(BJ) (135 atoms): 632 s on 16 vCPUs (AMD EPYC).", "rev-vdW-DF2 single point of a molecule in the DFT code, with a search for lower electronic states (7 atoms): 23 s on 8 vCPUs (Intel Xeon).", "RPBE single point of a molecule in the DFT code, with a search for lower electronic states (7 atoms): 14 s on 8 vCPUs (Intel Xeon).", "HSE06-D3(BJ) single point of a molecule in the DFT code, with a search for lower electronic states (7 atoms): 9 s on one H200.", "rev-vdW-DF2 single point, with a search for lower electronic states (128 atoms): 50 s on 16 vCPUs (AMD EPYC).", "RPBE single point, with a search for lower electronic states (128 atoms): 48 s on 16 vCPUs (AMD EPYC).", "HSE06-D3(BJ) single point, with a search for lower electronic states (128 atoms): 281 s on 16 vCPUs (AMD EPYC).", "rev-vdW-DF2 single points on 3 structures in the DFT code, with a search for lower electronic states (135 atoms): 476 s on 16 vCPUs (Intel Xeon).", "RPBE single points on 3 structures in the DFT code, with a search for lower electronic states (135 atoms): 120 s on 16 vCPUs (AMD EPYC).", "HSE06-D3(BJ) single points on 3 structures in the DFT code, with a search for lower electronic states (135 atoms): 1,004 s on 16 vCPUs (Intel Xeon).", "r²SCAN+rVV10 force constants by finite differences in the DFT code, 4 runs (128 to 135 atoms): 797 to 1,413 s each on 16 vCPUs (AMD EPYC, Intel Xeon).", "r²SCAN+rVV10 force constants by finite differences in the DFT code (7 atoms): 143 s on 8 vCPUs (AMD EPYC)."]}